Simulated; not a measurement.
{"series": "Pb through openings in monolayer 1T-HfS₂", "what_changes": "the opening", "about": "These values are gathered from the members' own records, and the series may have further members that aren't given here. A pair of members is compared in the methods that have both. The methods disagree on it if two put it in opposite orders, each by more than any stated margin, and it's otherwise too close to tell if one is within that margin. Signs are counted likewise. A percentage is null where the mean size is within the margin. Agreement between methods doesn't show that they're right.", "quantities": [{"quantity": "the barrier for one neutral atom to pass through, from where it lands on the upper face (0 where it falls into the opening; a low one can hide a deep trap, as it leaves out the energy to get away), in eV", "methods_and_checks": ["Plane-wave PAW DFT in our DFT code, on a neutral, free-standing sheet. r²SCAN+rVV10 (in TaS₂ and NbS₂, rev-vdW-DF2) relaxed the minima and paths, which the learned potential PET-MAD-S 1.6 proposed, and the other functionals are single points at its structures. The barriers are unchecked, as we found no measured one for a metal's passage through a known opening. Against related measurements, mostly on supported sheets or bulk crystals, r²SCAN+rVV10 missed two of our marks. Taking a top under the free atom's energy plus 0.3 eV as passable, it gave 4 of 5 reported outcomes (3 of them inferred with DFT's help), but not the only one that was blocked, Au at bilayer silica. For K on graphene it gave a binding 46% (0.46 eV) stronger, and a height just over 7% lower, than those on graphite, against marks of 25% and 7%. It met our marks on 6 bond lengths in graphene's holes (1.2% off on average; 4 are EXAFS fits of N-doped carbon powders) and on adatoms' sites and magnetism (5 of 6 right, but not Co's site). The search can miss a lower path or minimum. A second one, with other random starts and twice the effort, moved 5 of 58 random cases' barriers by over 0.1 eV: one down by 0.4 eV (53%), and four up by 8 to 14%. Another learned potential led DFT to a barrier over 0.1 eV lower in 2 of 27 (by 4 to 5%), and to such a deeper minimum in 1 of 28 (by 7% of its binding). Cells about twice as large moved 10 barriers by 0.05 eV on average (1.5% of their mean, but 45% of the smallest), and their binding energies by up to 7%, though the cases that depend most on the k-mesh weren't among them. In 4 cases VASP, on the same structures, differed by up to 0.02 eV in the barrier (at most 8%) and up to 0.13 eV in the binding energy (29% of that one)."], "members": [{"member": "no defect", "note": "In r²SCAN+rVV10 the cell's moment is 2 μB at the upper landing and 0 at the top, so the barrier assumes that the spin changes freely on the way. The finer k-mesh moved r²SCAN+rVV10's barrier from 4.74 to 5.01 eV, so it probably depends on the cell's size too. On that mesh the guest leaves a band partly filled, which at this coverage costs an energy that a lone atom wouldn't pay.", "r²SCAN+rVV10": 5.01, "HSE06+rVV10": 4.82, "rev-vdW-DF2": 4.73, "RPBE": 4.81}, {"member": "one S vacancy in the upper face", "r²SCAN+rVV10": 4.71, "HSE06+rVV10": 4.54, "rev-vdW-DF2": 4.44, "RPBE": 4.72}, {"member": "two S vacancies, one in each face and as close as they can be", "note": "In r²SCAN+rVV10 the cell's moment is 0 μB at the upper landing and 2 at the top, so the barrier assumes that the spin changes freely on the way.", "r²SCAN+rVV10": 1.16, "HSE06+rVV10": 0.91, "rev-vdW-DF2": 1.31, "RPBE": 1.74}], "agreement": {"margin": 0.1, "all methods": {"on_each_member's_sign": {"agree": 3, "disagree": 0}, "on_each_pair's_order": {"disagree": 0, "too_close_to_tell": 1}}, "HSE06+rVV10 against r²SCAN+rVV10": {"on_each_member's_sign": {"agree": 3, "disagree": 0}, "on_each_pair's_order": {"agree": 3, "disagree": 0}, "mean_difference": -0.203, "mean_absolute_difference_as_percent_of_the_mean_size": 5.6, "mean_absolute_difference_in_changes_between_members_as_percent_of_their_mean_size": 2.1}, "rev-vdW-DF2 against r²SCAN+rVV10": {"on_each_member's_sign": {"agree": 3, "disagree": 0}, "on_each_pair's_order": {"agree": 3, "disagree": 0}, "mean_difference": -0.133, "mean_absolute_difference_as_percent_of_the_mean_size": 6.4, "mean_absolute_difference_in_changes_between_members_as_percent_of_their_mean_size": 11.2}, "RPBE against r²SCAN+rVV10": {"on_each_member's_sign": {"agree": 3, "disagree": 0}, "on_each_pair's_order": {"disagree": 0, "too_close_to_tell": 1}, "mean_difference": 0.13, "mean_absolute_difference_as_percent_of_the_mean_size": 7.3, "mean_absolute_difference_in_changes_between_members_as_percent_of_their_mean_size": 20.3}}}, {"quantity": "the atom's binding energy in the deepest minimum that was found at the opening with the sheet's atoms in their places, from the free atom (positive where it binds), in eV", "methods_and_checks": ["Plane-wave PAW DFT in our DFT code, on a neutral, free-standing sheet. r²SCAN+rVV10 (in TaS₂ and NbS₂, rev-vdW-DF2) relaxed the minima and paths, which the learned potential PET-MAD-S 1.6 proposed, and the other functionals are single points at its structures. The barriers are unchecked, as we found no measured one for a metal's passage through a known opening. Against related measurements, mostly on supported sheets or bulk crystals, r²SCAN+rVV10 missed two of our marks. Taking a top under the free atom's energy plus 0.3 eV as passable, it gave 4 of 5 reported outcomes (3 of them inferred with DFT's help), but not the only one that was blocked, Au at bilayer silica. For K on graphene it gave a binding 46% (0.46 eV) stronger, and a height just over 7% lower, than those on graphite, against marks of 25% and 7%. It met our marks on 6 bond lengths in graphene's holes (1.2% off on average; 4 are EXAFS fits of N-doped carbon powders) and on adatoms' sites and magnetism (5 of 6 right, but not Co's site). The search can miss a lower path or minimum. A second one, with other random starts and twice the effort, moved 5 of 58 random cases' barriers by over 0.1 eV: one down by 0.4 eV (53%), and four up by 8 to 14%. Another learned potential led DFT to a barrier over 0.1 eV lower in 2 of 27 (by 4 to 5%), and to such a deeper minimum in 1 of 28 (by 7% of its binding). Cells about twice as large moved 10 barriers by 0.05 eV on average (1.5% of their mean, but 45% of the smallest), and their binding energies by up to 7%, though the cases that depend most on the k-mesh weren't among them. In 4 cases VASP, on the same structures, differed by up to 0.02 eV in the barrier (at most 8%) and up to 0.13 eV in the binding energy (29% of that one)."], "members": [{"member": "no defect", "note": "The finer k-mesh moved r²SCAN+rVV10's barrier from 4.74 to 5.01 eV, so it probably depends on the cell's size too. On that mesh the guest leaves a band partly filled, which at this coverage costs an energy that a lone atom wouldn't pay.", "r²SCAN+rVV10": 1.84, "HSE06+rVV10": 1.81, "rev-vdW-DF2": 2.17, "RPBE": 1.51}, {"member": "one S vacancy in the upper face", "r²SCAN+rVV10": 2.92, "HSE06+rVV10": 3.08, "rev-vdW-DF2": 2.99, "RPBE": 2.33}, {"member": "two S vacancies, one in each face and as close as they can be", "r²SCAN+rVV10": 2.78, "HSE06+rVV10": 2.92, "rev-vdW-DF2": 2.84, "RPBE": 2.2}], "agreement": {"margin": 0.1, "all methods": {"on_each_member's_sign": {"agree": 3, "disagree": 0}, "on_each_pair's_order": {"agree": 3, "disagree": 0}}, "HSE06+rVV10 against r²SCAN+rVV10": {"on_each_member's_sign": {"agree": 3, "disagree": 0}, "on_each_pair's_order": {"agree": 3, "disagree": 0}, "mean_difference": 0.09, "mean_absolute_difference_as_percent_of_the_mean_size": 4.4, "mean_absolute_difference_in_changes_between_members_as_percent_of_their_mean_size": 17.6}, "rev-vdW-DF2 against r²SCAN+rVV10": {"on_each_member's_sign": {"agree": 3, "disagree": 0}, "on_each_pair's_order": {"agree": 3, "disagree": 0}, "mean_difference": 0.153, "mean_absolute_difference_as_percent_of_the_mean_size": 6.1, "mean_absolute_difference_in_changes_between_members_as_percent_of_their_mean_size": 25.0}, "RPBE against r²SCAN+rVV10": {"on_each_member's_sign": {"agree": 3, "disagree": 0}, "on_each_pair's_order": {"agree": 3, "disagree": 0}, "mean_difference": -0.5, "mean_absolute_difference_as_percent_of_the_mean_size": 19.9, "mean_absolute_difference_in_changes_between_members_as_percent_of_their_mean_size": 24.1}}}]}